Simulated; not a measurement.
{"material": "amorphous Sb₅₅Ge₈S₃₇", "nominal_atomic_percent": {"Ge": 8.0, "S": 37.0, "Sb": 55.0}, "how_its_cells_were_made": "A learned potential (a NEP) cooled 6 melts of about 100 atoms (starting temperature 1200 K) at 0.7 K/ps, under 0.3 GPa, and another, PET-MAD, annealed them. VASP, in r²SCAN+rVV10 without spin, then relaxed each glass's atoms and volume at 0 K. The melts were cooled under a load, which was chosen to bring six trial glasses near their measured densities. So fast a quench leaves more disorder than a real glass has, and the composition may really crystallise or unmix.", "cell": "Number 3 of 6. One cell's values scatter about the glass's.", "atoms_in_the_cell": {"Ge": 8, "S": 36, "Sb": 54}, "structure": {"method": "A learned potential's quench, last relaxed in r²SCAN+rVV10 by our DFT code.", "cubic_cell_side_angstrom": 14.156, "positions_angstrom": {"Ge": [[6.18, 11.21, 10.0], [13.04, 9.09, 2.21], [8.14, 7.93, 1.7], [9.58, 8.13, 12.52], [11.47, 4.24, 11.3], [11.67, 12.18, 8.55], [4.65, 0.07, 3.17], [11.53, 0.05, 5.48]], "S": [[8.66, 5.77, 1.62], [5.72, 4.6, 13.61], [4.35, 12.21, 9.12], [3.66, 8.29, 13.4], [0.9, 8.53, 1.55], [13.02, 11.02, 10.02], [9.84, 12.76, 5.23], [9.08, 8.69, 3.55], [2.18, 11.52, 5.97], [5.58, 9.16, 10.69], [12.47, 10.76, 0.84], [10.92, 10.4, 7.4], [7.25, 2.78, 10.82], [1.68, 12.29, 1.73], [3.43, 7.92, 5.48], [12.97, 13.34, 7.11], [9.31, 9.5, 10.77], [11.77, 7.84, 12.29], [12.58, 9.98, 4.21], [11.68, 7.31, 1.97], [9.62, 1.82, 2.53], [3.02, 11.82, 12.39], [0.17, 8.69, 7.52], [5.04, 12.02, 3.34], [5.45, 5.48, 8.02], [6.59, 0.82, 4.02], [6.56, 6.19, 4.62], [3.62, 0.43, 6.97], [11.33, 4.52, 13.58], [8.79, 7.9, 6.72], [7.42, 10.55, 8.23], [9.13, 9.32, 0.2], [10.16, 13.47, 0.07], [6.98, 0.93, 0.25], [5.97, 8.36, 1.82], [8.07, 6.54, 12.13]], "Sb": [[7.77, 2.34, 6.63], [14.13, 4.18, 10.5], [7.14, 12.77, 11.93], [3.96, 8.65, 7.78], [5.16, 12.67, 6.8], [1.74, 9.52, 4.6], [4.48, 5.3, 10.39], [0.66, 11.08, 13.99], [7.03, 8.54, 4.95], [9.12, 2.79, 9.17], [13.06, 13.81, 3.27], [11.3, 12.01, 12.45], [0.67, 3.07, 13.25], [12.36, 5.05, 7.99], [5.02, 11.98, 13.77], [7.54, 13.98, 7.93], [5.36, 3.87, 1.79], [2.75, 1.56, 11.85], [10.39, 4.65, 4.55], [11.58, 1.08, 1.17], [1.0, 13.79, 10.56], [13.4, 1.58, 9.3], [11.06, 11.73, 3.17], [14.14, 2.32, 5.94], [12.25, 8.95, 8.86], [11.49, 1.48, 11.42], [5.97, 9.15, 13.5], [1.77, 10.51, 8.18], [0.19, 6.0, 4.06], [7.67, 8.32, 9.25], [8.18, 4.56, 13.66], [12.01, 6.78, 5.67], [10.0, 13.42, 10.27], [1.74, 2.76, 1.97], [0.8, 7.18, 11.63], [1.52, 4.76, 6.29], [5.04, 3.09, 7.41], [2.6, 0.88, 4.7], [3.3, 10.52, 2.32], [8.2, 5.47, 6.35], [9.94, 5.56, 9.45], [13.66, 13.61, 13.0], [4.57, 1.22, 0.75], [13.42, 3.35, 3.3], [3.71, 3.54, 4.81], [2.3, 6.69, 9.13], [12.82, 6.46, 14.08], [2.5, 5.31, 13.04], [11.25, 2.66, 6.54], [5.95, 0.73, 10.25], [2.87, 5.37, 1.83], [2.76, 3.18, 9.46], [8.1, 14.08, 2.25], [2.75, 9.39, 11.44]]}}, "density": {"method": "The volume that VASP's r²SCAN+rVV10 gave after the learned potential's quench.", "known_error": "It was about 4% under the measured density in 32 chalcogenide glasses and films.", "g_per_cm3": 4.86}, "thermal_conductivity": {"method": "Calculated by the harmonic theory of Allen and Feldman, in r²SCAN+rVV10 without spin, by our plane-wave PAW DFT code. That relaxed the cell's atoms again at its volume, to 0.003 eV/Å, and found its force constants by perturbation theory, at 300 eV and Γ. They were interpolated to 4×4×4 wavevectors. The long-ranged forces of the Born charges are left out in this cell, where the filled and empty levels at that k-point, which may be a defect's, lie within 0.5 eV, and the levels there are smeared by 0.05 eV. A mode's diffusivity sums its couplings to the others by the heat flux, and we gave that sum's delta function a Gaussian's standard deviation of 0.44 meV, which is four spacings of the lower half of the modes. The modes have Bose–Einstein statistics, and the structure is frozen at every temperature. Anharmonicity, the long free paths of sound waves, any electrons' heat and a film's interfaces are left out.", "known_error": "It usually reads low, and it failed its check on changes. For about 35 chalcogenide glasses and films at room temperature, it gave a median of about 0.75 of the measured value, and 0.6 to 1.15 for eight in ten. Most bulk selenides read about 0.7, as did Ge₂Sb₂Te₅, the best-measured film, while one laboratory's films and two Te-rich glasses mostly read high. It followed the changes among bulk Ge–Ga–Se glasses, but among like tellurides it did worse than assuming none. Other temperatures are unchecked, and many such glasses soften or crystallise below 600 K.", "at_300_k_w_per_m_k": 0.165, "along_x_y_and_z_at_300_k_w_per_m_k": [0.162, 0.136, 0.196], "by_temperature_w_per_m_k": {"100 K": 0.147, "150 K": 0.157, "200 K": 0.161, "250 K": 0.163, "300 K": 0.165, "400 K": 0.166, "500 K": 0.167, "600 K": 0.167}}, "run_times": ["r²SCAN+rVV10 relaxation, perturbation theory and Allen–Feldman sums in our DFT code (98 atoms): 700 s on 16 vCPUs (AMD EPYC)."]}